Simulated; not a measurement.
{"material": "amorphous Hf₅₂Si₃₂Sr₁₆ oxide", "nominal_atomic_percent": {"Hf": 18.31, "O": 64.79, "Si": 11.27, "Sr": 5.63}, "how_its_cells_were_made": "The learned potential PET-MAD-S 1.6 cooled 6 melts of about 98 atoms (starting temperature 4000 to 4500 K) at 88 to 98 K/ps, with its pressure corrected to DFT's, to 45% of their starting temperature, and then to 300 K in a few ps. VASP, in r²SCAN+rVV10 without spin, then relaxed each glass's atoms and volume at 0 K. Springs kept the hot anions from pairing. So fast a quench leaves more disorder than a real glass has, and the composition may really crystallise or unmix.", "cell": "Number 4 of 6. One cell's values scatter about the glass's.", "atoms_in_the_cell": {"Hf": 18, "O": 63, "Si": 11, "Sr": 5}, "structure": {"method": "A learned potential's quench, last relaxed in r²SCAN+rVV10 by our DFT code.", "cubic_cell_side_angstrom": 11.064, "positions_angstrom": {"Hf": [[8.96, 0.59, 10.31], [11.06, 2.1, 5.4], [9.09, 0.65, 2.73], [5.84, 0.31, 0.4], [2.11, 0.15, 10.59], [0.28, 4.89, 7.02], [4.45, 9.82, 8.83], [0.91, 2.98, 9.56], [9.83, 7.91, 6.64], [1.82, 8.16, 7.83], [7.65, 9.37, 8.52], [7.18, 2.96, 4.47], [8.34, 0.64, 6.37], [7.56, 8.96, 4.68], [7.74, 8.81, 0.78], [7.08, 3.36, 0.7], [9.94, 7.78, 2.7], [0.71, 0.22, 7.85]], "O": [[3.29, 3.72, 2.21], [7.05, 5.24, 7.64], [0.62, 6.98, 6.67], [8.93, 2.33, 5.35], [7.22, 1.66, 10.62], [8.81, 7.76, 8.39], [8.01, 10.97, 4.35], [1.54, 5.5, 3.47], [9.98, 5.93, 3.3], [9.21, 7.48, 0.83], [5.23, 3.13, 3.91], [7.63, 7.27, 5.86], [2.31, 6.73, 9.09], [6.54, 1.77, 6.09], [10.23, 10.01, 2.06], [9.42, 5.78, 6.65], [4.62, 5.41, 8.71], [6.38, 7.5, 0.18], [3.55, 8.71, 6.95], [4.1, 0.17, 10.48], [2.02, 1.35, 8.88], [1.51, 1.86, 0.17], [7.89, 8.48, 2.79], [4.1, 8.49, 10.29], [3.93, 2.16, 6.29], [0.76, 8.09, 1.91], [2.53, 4.2, 9.75], [8.27, 9.64, 6.56], [0.49, 9.93, 10.81], [0.09, 9.27, 7.59], [5.57, 3.03, 8.13], [5.12, 0.35, 7.79], [8.83, 4.24, 0.89], [9.7, 8.45, 4.67], [1.95, 2.59, 4.76], [10.77, 1.07, 3.68], [1.73, 0.52, 6.14], [1.99, 10.46, 1.66], [8.8, 9.67, 10.23], [5.85, 8.57, 7.74], [3.45, 0.49, 4.12], [7.83, 2.36, 2.68], [3.98, 7.38, 1.64], [10.56, 1.23, 9.32], [10.94, 4.2, 5.1], [6.77, 4.42, 10.05], [10.81, 4.7, 8.86], [0.2, 4.05, 0.17], [7.8, 10.89, 1.22], [9.79, 1.79, 0.95], [10.28, 0.56, 6.53], [5.83, 4.45, 1.75], [2.29, 9.95, 8.79], [2.37, 4.95, 7.2], [5.3, 2.0, 1.44], [8.15, 0.35, 8.38], [10.85, 3.57, 2.64], [5.43, 9.56, 1.37], [7.42, 4.78, 5.05], [0.47, 2.83, 7.3], [6.29, 10.04, 9.92], [4.71, 6.58, 5.91], [5.56, 8.97, 5.1]], "Si": [[4.81, 3.32, 2.34], [10.2, 3.4, 1.16], [7.81, 5.72, 6.28], [0.09, 4.88, 3.62], [5.0, 8.05, 6.37], [0.61, 9.61, 1.33], [5.97, 4.52, 8.64], [5.26, 1.8, 7.14], [4.9, 8.12, 0.58], [2.99, 5.29, 8.66], [2.88, 1.35, 5.33]], "Sr": [[2.29, 5.68, 1.07], [3.44, 4.74, 4.91], [1.83, 1.76, 2.49], [9.0, 5.87, 10.0], [3.66, 9.31, 3.27]]}}, "density": {"method": "The volume that VASP's r²SCAN+rVV10 gave after the learned potential's quench.", "known_error": "It was 4% from the measured density (root mean square) in 45 oxide glasses and dense films.", "g_per_cm3": 6.09}, "thermal_conductivity": {"method": "Calculated by the harmonic theory of Allen and Feldman, in r²SCAN+rVV10 without spin, by our plane-wave PAW DFT code. That relaxed the cell's atoms again at its volume, to 0.003 eV/Å, and found its force constants by perturbation theory, at 500 eV and Γ. They were interpolated to 4×4×4 wavevectors, with the long-ranged forces of the Born charges. A mode's diffusivity sums its couplings to the others by the heat flux, and we gave that sum's delta function a Gaussian's standard deviation of 1.2 meV, which is four spacings of the lower half of the modes. The modes have Bose–Einstein statistics, and the structure is frozen at every temperature. Anharmonicity, the long free paths of sound waves, any electrons' heat and a film's interfaces are left out.", "known_error": "It usually reads low, and it failed its check on films. For about 55 bulk oxide glasses at room temperature, it gave a median 0.8 of the measured value, and 0.65 to 1.1 for eight in ten. About a quarter of those were measured as diffusivities, which we multiplied by our own heat capacities. For 19 oxide and nitride films the median was 0.8 too, but that range was 0.5 to 1.6, and it predicted the changes between one laboratory's films no better than assuming none. In–Zn and In–Ga–Zn oxides read 0.45 to 0.75, and no oxide of Hf or Zr could be checked. Other temperatures are nearly unchecked, and the cold values can be much lower still, as Si₃N₄'s was at 100 K.", "at_300_k_w_per_m_k": 0.568, "along_x_y_and_z_at_300_k_w_per_m_k": [0.601, 0.496, 0.608], "by_temperature_w_per_m_k": {"100 K": 0.308, "150 K": 0.405, "200 K": 0.476, "250 K": 0.529, "300 K": 0.568, "400 K": 0.621, "500 K": 0.652, "600 K": 0.671}}, "dielectric_response": {"method": "Perturbation theory in r²SCAN+rVV10 by our DFT code, on a shifted 2×2×2 mesh, with the ions' part from the harmonic modes at Γ. One soft mode can dominate that part in a cell.", "known_error": "These weren't themselves checked against measurements. In 356 oxide cells both constants were a median 2% above those of a method in VASP, whose static constant erred by about 25% against measured oxides. That one was 1.6 to 1.8 times too high for five of nine films with much La or Zr, and only 0.4 to 0.6 of the four highest measured constants, those of Nb₂O₅, SrTa₂O₆, LaLuO₃ and a bismuth borate.", "electronic_dielectric_constant": 3.26, "static_dielectric_constant": 10.5, "mean_born_charges_e": {"Hf": 4.56, "O": -2.1, "Si": 3.39, "Sr": 2.62}}, "run_times": ["r²SCAN+rVV10 relaxation, perturbation theory with a field and Allen–Feldman sums in our DFT code (97 atoms): 727 s on 16 vCPUs (AMD EPYC)."]}